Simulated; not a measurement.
{"formula": "Ce(HPO3)2", "space_group": "P-3m1", "property": "phonon spectrum", "method": {"name": "harmonic phonons by finite displacements in r²SCAN+rVV10", "program": "Our DFT code for the forces and phonopy 4.13 for the interpolation, with our own scripts for the force constants and sums", "known_error": "In our tests of r²SCAN, 11 of 136 crystals with a measured structure had an imaginary mode, and in 7 crystals whose lowest mode was at 20i to 73i cm⁻¹, VASP's lay within 9 cm⁻¹ of it."}, "notes": ["The force constants are from frozen waves at 4 distinct wavevectors, on a superlattice that is at least 10 Å across.", "The LO–TO splitting is from Born charges and ε∞ found by perturbation theory in our DFT code with r²SCAN.", "The optical frequencies at Γ are without the shift of the longitudinal modes.", "The zone's boundary is listed only where a wave doubles the cell.", "The dispersion's lines are in the reciprocal axes of the conventional cell, and run from Γ up to the wave that doubles the primitive cell. A point with * is interpolated, which is least sure for the lowest branches, and can make a real mode imaginary. At ζ = 0 the longitudinal modes have their shift for that direction.", "A negative frequency is an imaginary one.", "The remaining notes are on the crystal's structure and ground state.", "The gap in r²SCAN+rVV10 is typically 20 to 30% too narrow, by our tests."], "caution": "Some of these results are doubtful; see the notes after them.", "values": {"has_imaginary_modes": true, "most_imaginary_frequency_cm-1": -54, "most_imaginary_at": "Γ", "highest_frequency_cm-1": 2495, "optical_frequencies_at_gamma_cm-1": [-54, 50, 50, 125, 158, 158, 229, 229, 230, 232, 255, 255, 428, 428, 446, 446, 504, 524, 967, 967, 979, 979, 1016, 1031, 1031, 1035, 1035, 1064, 2490, 2491], "highest_longitudinal_frequency_at_gamma_cm-1": 2495, "frequencies_at_zone_boundary_cm-1": {"M": [34, 46, 62, 86, 94, 110, 148, 155, 167, 184, 203, 231, 261, 266, 296, 420, 444, 447, 450, 509, 519, 968, 982, 983, 1009, 1027, 1029, 1029, 1037, 1043, 1205, 2490, 2490], "L": [36, 45, 51, 60, 96, 124, 144, 155, 163, 197, 227, 246, 248, 268, 283, 428, 433, 436, 441, 528, 539, 970, 984, 989, 1009, 1022, 1031, 1031, 1032, 1040, 1163, 2491, 2491], "A": [46, 50, 50, 55, 59, 59, 104, 151, 151, 215, 237, 237, 244, 244, 292, 433, 433, 440, 440, 525, 549, 970, 970, 980, 980, 1031, 1031, 1033, 1033, 1046, 1075, 2492, 2495]}, "dispersion_cm-1": {"(ζ, 0, 0)": {"ζ = 0": [-54, 0, 0, 0, 50, 50, 125, 158, 168, 229, 229, 230, 232, 255, 333, 428, 428, 446, 446, 504, 524, 967, 967, 979, 1011, 1016, 1031, 1031, 1035, 1064, 1200, 2490, 2491], "ζ = 1/4*": [-32, 21, 53, 70, 71, 93, 134, 158, 160, 201, 216, 234, 249, 260, 317, 422, 429, 449, 454, 505, 523, 965, 974, 983, 1010, 1020, 1030, 1032, 1036, 1053, 1203, 2490, 2491], "ζ = 1/2": [34, 46, 62, 86, 94, 110, 148, 155, 167, 184, 203, 231, 261, 266, 296, 420, 444, 447, 450, 509, 519, 968, 982, 983, 1009, 1027, 1029, 1029, 1037, 1043, 1205, 2490, 2490]}, "(ζ, ζ, 0)": {"ζ = 0": [-54, 0, 0, 0, 50, 50, 125, 158, 168, 229, 229, 230, 232, 255, 333, 428, 428, 446, 446, 504, 524, 967, 967, 979, 1011, 1016, 1031, 1031, 1035, 1064, 1200, 2490, 2491], "ζ = 1/3*": [29, 62, 87, 87, 101, 101, 152, 152, 162, 202, 202, 224, 256, 256, 299, 417, 444, 450, 450, 514, 514, 970, 989, 989, 1003, 1027, 1027, 1031, 1042, 1042, 1196, 2490, 2490], "ζ = 1/2": [34, 46, 62, 86, 94, 110, 148, 155, 167, 184, 203, 231, 261, 266, 296, 420, 444, 447, 450, 509, 519, 968, 982, 983, 1009, 1027, 1029, 1029, 1037, 1043, 1205, 2490, 2490]}, "(0, 0, ζ)": {"ζ = 0": [-54, 0, 0, 0, 50, 50, 125, 158, 158, 229, 229, 232, 255, 255, 279, 428, 428, 446, 446, 524, 538, 967, 967, 979, 979, 1031, 1031, 1035, 1035, 1064, 1065, 2491, 2495], "ζ = 1/4*": [-29, 28, 28, 38, 58, 58, 117, 155, 155, 223, 232, 232, 251, 251, 286, 430, 430, 443, 443, 525, 544, 969, 969, 979, 979, 1032, 1032, 1034, 1034, 1052, 1073, 2492, 2495], "ζ = 1/2": [46, 50, 50, 55, 59, 59, 104, 151, 151, 215, 237, 237, 244, 244, 292, 433, 433, 440, 440, 525, 549, 970, 970, 980, 980, 1031, 1031, 1033, 1033, 1046, 1075, 2492, 2495]}}, "density_of_states": {"bin_width_cm-1": 200, "percent_of_modes": [28, 17, 18, 0, 10, 20, 0, 0, 0, 0, 0, 0, 6], "percent_imaginary": 0.6}, "mean_frequency_cm-1": null, "zero_point_energy_meV_per_atom": null, "vibrational_entropy_J_per_K_mol_atoms": null, "isochoric_heat_capacity_J_per_K_mol_atoms": null}, "structure": {"cell": {"a": 5.748, "c": 5.186}, "sites": [["Ce", "1a", 0, 0, 0], ["H", "2d", "1/3", "2/3", 0.4056], ["P", "2d", "1/3", "2/3", 0.6755], ["O", "6i", 0.1867, 0.8133, 0.7616]], "relaxed_in": "r²SCAN+rVV10", "starting_structure": "a measured one from the Crystallography Open Database"}, "ground_state": {"method": "r²SCAN+rVV10", "program": "our DFT code", "energy_above_hull_meV_per_atom": 120, "magnetic_order": "none"}, "notes_on_the_results": {"notes": ["There are imaginary modes at 1 of the 4 wavevectors that were calculated. The lowest calculated mode is 54i cm⁻¹ at Γ. It has 100% of its kinetic energy on O, and moves the atoms mostly perpendicular to c. O moves furthest. So the crystal would distort at 0 K, unless zero-point motion prevents it. Heat can make such a structure stable, which harmonic phonons can't show.", "The sums over the modes don't count as values, since they need every mode to be real. With every imaginary mode, which is 0.6% of all, taken as a real one of the same size, the sums over the zone give a mean frequency of 617 cm⁻¹, a zero-point energy of 114.8 meV per atom, and at 298 K an entropy of 19.4 and a heat capacity of 15.1 J/(K·mol of atoms). The lowest gap in the spectrum runs from 168 to 183 cm⁻¹.", "The remaining notes are on the crystal's structure and ground state.", "Its volume ends 6% smaller and its cell's c ends 8% shorter than in the measured structure from which it began. The calculation leaves out thermal and zero-point expansion."]}, "run_times": {"this_property": ["Our DFT code, r²SCAN+rVV10 single point (11 atoms, 6×6×6 k-mesh): 12 s on 4 vCPUs (AMD EPYC).", "Our DFT code, r²SCAN+rVV10 single point, 37 runs: from 8 s (11 atoms, 6×6×6 k-mesh) to 18 s (22 atoms, 108 k-points) on 16 vCPUs (AMD EPYC), summing to 8.5 min.", "Our DFT code, r²SCAN DFPT permittivity and Born charges with their ground state (11 atoms, 150 k-points, 6×6×6 k-mesh for the field's response in a reduced basis, 800-point k-mesh for the sum of the electric susceptibility): 69 s on 16 vCPUs (AMD EPYC).", "phonopy, phonon spectrum and thermal properties from given force constants (11 atoms): 3 s on 4 vCPUs (AMD EPYC).", "phonopy, phonon density of states from given force constants (11 atoms): 2 s on 4 vCPUs (AMD EPYC).", "phonopy, phonon dispersion from given force constants (11 atoms): 1 s on 4 vCPUs (AMD EPYC).", "Together these used 2.6 vCPU-hours."]}}